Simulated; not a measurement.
{"formula": "AlPSe2S2", "space_group": "P222", "property": "effective masses", "method": {"name": "r²SCAN+rVV10 without spin–orbit coupling or phonons, as the bare bands' conductivity masses, averaged over each edge's carriers at 300 K", "program": "The DFT code and BoltzTraP2 26.3.1", "known_error": "In our tests against HSE06 with spin–orbit coupling, r²SCAN's mean masses were 8% off for the electrons of 12 semiconductors and 13% off for the holes of nine, which were mostly too light."}, "notes": ["A carrier's mass is the harmonic mean over directions.", "The distance to the next band is the least at one k-point, among the states within 0.1 eV of the edge.", "Coordinates of k are in the reciprocal axes of the conventional cell.", "The remaining notes are on the crystal's structure and ground state.", "The gap in r²SCAN+rVV10 is typically 20 to 30% too narrow, by our tests."], "caution": "The crystal's structure or ground state is in some doubt; see the notes after the results.", "structure": {"cell": {"a": 5.672, "b": 5.939, "c": 9.637}, "sites": [["Al", "1a", 0, 0, 0], ["Al", "1f", 0.5, 0, 0.5], ["P", "1b", 0.5, 0, 0], ["P", "1h", 0.5, 0.5, 0.5], ["Se", "4u", 0.275, 0.2716, 0.3749], ["S", "4u", 0.2748, 0.1989, 0.8847]], "relaxed_in": "r²SCAN+rVV10", "starting_structure": "a calculated one, made by putting other elements into a structure from the Materials Project or the Crystallography Open Database and relaxing it with the learned potential PET-OMat"}, "values": {"electron_mass_mₑ": 1.5, "electron_masses_by_direction_mₑ": {"along a": 1.0, "along b": 1.2, "along c": 3.9}, "electron_density_of_states_mass_mₑ": 1.4, "effective_density_of_conduction_states_at_300_K_per_cm3": 4.3e+19, "conduction_bottom_at": "zone-boundary point k = (0.5, 0.5, 0)", "distance_to_the_next_conduction_band_eV": 0.46, "hole_mass_mₑ": 1.7, "hole_masses_by_direction_mₑ": {"along a": 1.0, "along b": 1.7, "along c": 4.7}, "hole_density_of_states_mass_mₑ": 1.7, "effective_density_of_valence_states_at_300_K_per_cm3": 5.5e+19, "valence_top_at": "zone-boundary point k = (0.5, 0, 0)", "distance_to_the_next_valence_band_eV": 0.8}, "ground_state": {"method": "r²SCAN+rVV10", "program": "dft", "energy_above_hull_meV_per_atom": 35, "magnetic_order": "none"}, "notes_on_the_results": {"notes": ["The remaining notes are on the crystal's structure and ground state.", "The crystal's relaxation moved far from the starting structure."]}, "run_times": {"this_property": ["r²SCAN+rVV10 single point with band energies, 5 runs (12 atoms, 36 k-points): from 12 s (bands at 36 k-points) to 53 s (bands at 320 k-points) on 16 vCPUs (AMD EPYC), summing to 2.2 min.", "BoltzTraP2, band interpolation and Boltzmann transport (12 atoms, 2 bands, 464 irreducible k-points): 3 s on 4 vCPUs (Intel Xeon).", "Together these used 35 vCPU-minutes."]}}